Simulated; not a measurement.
{"formula": "Pd3Pt2Au", "space_group": "P4/mmm", "property": "orbital make-up of the electronic states", "method": {"name": "r²SCAN, with Löwdin's projections of the states", "program": "our DFT code", "known_error": "In our tests on 61 crystals, our DFT code and VASP agreed within 0.05 eV on a centre and 1 point on a share nine times in ten, but another choice of orbitals often changes a share by 10 to 60% of itself, and typically moves a centre by 0.1 eV, or by 0.3 for an early metal's d and 0.7 for a metal's p."}, "notes": ["Our DFT code projects the states on free atoms' orbitals, made orthogonal by Löwdin's method, and our own script averages over energy, so counts and shares are approximate.", "A shell's centre is the mean energy of the middle 80% of its filled states, over all its element's atoms, and its marks are the means around their 10% and 90% points. Its count includes its share of the bonds, so a formally empty shell has one too.", "Energies are from the Fermi level, and states are counted down to −12 eV. A shell may have gaps between its marks, so its centre is a mean and needn't be a level. Weight in a distant band can pull a mark far out, and the centre too.", "Densities of states are of both spins, and are converged to about 5%, except beside narrow peaks and in dips. Those at the Fermi level are averaged over about 0.1 eV, so beside a steep edge they take in its tail.", "The rest of the states lies in shells that aren't named, such as most elements' outer s, or in no orbital, as between the atoms. Most metals' empty p shells aren't projected on, so their neighbours' counts and shares take in part of that weight.", "These states are calculated without spin–orbit coupling, which would split Au 5d and Pt 5d."], "caution": "The crystal's structure or ground state is in some doubt; see the notes after the results.", "structure": {"cell": {"a": 2.793, "c": 11.875}, "sites": [["Pd", "1a", 0, 0, 0], ["Pd", "2g", 0, 0, 0.3269], ["Pt", "2h", 0.5, 0.5, 0.1629], ["Au", "1d", 0.5, 0.5, 0.5]], "relaxed_in": "r²SCAN", "starting_structure": "a calculated one from the Alexandria database"}, "values": {"filled_shells": {"Pd 4d": {"electrons_per_atom": 9.3, "centre_eV": -2.55, "lower_mark_eV": -5.1, "upper_mark_eV": -0.5}, "Pt 5d": {"electrons_per_atom": 8.9, "centre_eV": -3.06, "lower_mark_eV": -5.4, "upper_mark_eV": -0.5}, "Au 5d": {"electrons_per_atom": 9.7, "centre_eV": -4.06, "lower_mark_eV": -5.8, "upper_mark_eV": -1.5}}, "states_at_the_fermi_level_per_eV_per_atom": 1.29, "mean_states_per_eV_per_atom_in_ranges_from_the_fermi_level": {"−1.5 to 0 eV": 1.57, "−0.3 to 0 eV": 1.61, "0 to 0.3 eV": 0.9, "0 to 1.5 eV": 0.45}, "shares_at_the_fermi_level_percent": {"Pd 4d": 50, "Pt 5d": 41, "Au 5d": 3, "the rest": 6}, "states_at_the_fermi_level_per_eV_per_atom_of_its_element": {"Pd 4d": 1.29, "Pt 5d": 1.6, "Au 5d": 0.22}}, "ground_state": {"method": "r²SCAN", "program": "our DFT code", "energy_above_hull_meV_per_atom": 18, "magnetic_order": "ferromagnetic", "kind_of_order_is_decided_in_this_method": false}, "notes_on_the_results": {"notes": ["Within 1.5 eV of the Fermi level the density of states, per eV and atom and averaged over about 0.1 eV, is highest (1.81) at −0.40 eV. Within 1.5 eV of the Fermi level it is lowest (0.26) at the upper end of that range.", "The remaining notes are on the crystal's structure and ground state.", "The magnetic order is undecided, since the lowest states are too close to rank with confidence. DFT often gives a metal weak moments that the real one lacks, so this one's may not be real.", "The moments vanish in a run with spin–orbit coupling, so the magnetic order that is given may exist only without it."]}, "run_times": {"this_property": ["Our DFT code, r²SCAN single point with density of states (6 atoms, 507 k-points, 3,174-point k-mesh for the density of states, spin-polarised): 27 s on 16 vCPUs (AMD EPYC)."]}}